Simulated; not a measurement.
{"formula": "BaAg5S4", "space_group": "P-1", "property": "Bader charges", "method": {"name": "r²SCAN+rVV10, with Bader's analysis of the density", "program": "our DFT code", "known_error": "In our tests on over 100 crystals, our DFT code's and VASP's mean charges of an element differed by 0.01 e in the median, and by about 0.3 e at most, in perchlorates, where our DFT code's match a calculation with all the electrons."}, "notes": ["Sites are numbered by element in the order of the structure's list, and are given only where an element's atoms differ by 0.05 e or more.", "A Bader charge is not an oxidation state: in a salt it's usually smaller, and in an alloy it also counts how the atoms share the space.", "Our own script averages the atoms' charges, and gives any maximum of the density on a bond between two like atoms of a non-metal or metalloid to those atoms.", "Electrons between the atoms, as in an electride, count as an atom's unless the density has a maximum there."], "caution": "The crystal's structure or ground state is in some doubt; see the notes after the results.", "values": {"mean_charges_e": {"Ag": 0.37, "Ba": 1.49, "S": -0.83}, "charges_of_unlike_sites_e": {"Ag1": 0.31, "Ag2": 0.42, "Ag3": 0.34, "S1": -0.88, "S2": -0.78}, "mean_basin_volumes_Å3": {"Ag": 22.2, "Ba": 26.5, "S": 27.6}}, "structure": {"cell": {"a": 4.452, "b": 7.148, "c": 8.749, "alpha": 66.25, "beta": 79.26, "gamma": 91.34}, "sites": [["Ag", "1a", 0, 0, 0], ["Ag", "2i", 0.2095, 0.3068, 0.1069], ["Ag", "2i", 0.4345, 0.7082, 0.2167], ["Ba", "1f", 0.5, 0, 0.5], ["S", "2i", 0.0722, 0.917, 0.2834], ["S", "2i", 0.3298, 0.5779, 0.8017]], "relaxed_in": "r²SCAN+rVV10", "starting_structure": "a calculated one from the Alexandria database"}, "ground_state": {"method": "r²SCAN+rVV10", "program": "our DFT code", "energy_above_hull_meV_per_atom": 122, "magnetic_order": "ferromagnetic", "kind_of_order_is_decided_in_this_method": false}, "notes_on_the_results": {"notes": ["The remaining notes are on the crystal's structure and ground state.", "The magnetic order is undecided, since a rougher run with opposed spins, which are slight within the atomic spheres, ended near or below parallel spins and wasn't followed up. DFT often gives a metal weak moments that the real one lacks, so this one's may not be real."]}, "run_times": {"this_property": ["Our DFT code, r²SCAN+rVV10 single point with Bader charges (10 atoms, 396 k-points, spin-polarised): 96 s on 16 vCPUs (AMD EPYC)."]}}